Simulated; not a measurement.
{"formula": "Ba2PdNbO6", "space_group": "Fm-3m", "property": "relaxed structure and formation energy", "method": {"name": "r²SCAN", "program": "dft", "known_error": "On oxides and halides in our tests, it missed measured formation enthalpies by 0.07 eV per atom and volumes by 1% on average. Its competing phases and elements may have used any of our builds. Put on one zero, their energies agreed within 0.13 meV per atom in nine of ten, but about one magnetic run in fifty ended in another state."}, "notes": ["A learned potential took the relaxation's first steps, and DFT finished it. No distortion of lower symmetry was looked for, except any that an order of spins or orbitals brings, so the crystal may be unstable against one.", "The hull is built from a list of measured and predicted phases of these elements, in the same method. Most of those were relaxed by a learned potential and then loosely by DFT, which in a few left the potential's cell as it was.", "In our tests the cohesive energies of 22 transition metals missed by 0.4 eV per atom on average, and a compound carries its elements' errors in proportion.", "The states at the Fermi level are averaged over about 0.1 eV.", "The formation energy is relative to bcc Ba, fcc Pd (ferromagnetic in r²SCAN, unlike the real metal; the moments lower that metal by about 10 meV per Pd atom), bcc Nb and O₂ molecules.", "Our list of phases has no other structure of this formula, so none was compared.", "Without a U, r²SCAN can turn an insulating oxide or halide with moments into a metal.", "r²SCAN can give a metal moments that are too large, or that the real one lacks, and can choose the wrong order."], "caution": "Some of these results are doubtful; see the notes after them.", "values": {"formation_energy_eV_per_atom": -2.511, "energy_above_hull_meV_per_atom": 45, "cohesive_energy_eV_per_atom": 5.68, "band_gap_eV": 0.0, "states_at_fermi_level_per_eV_per_atom": 0.13, "unenhanced_sommerfeld_coefficient_mJ_per_K2_per_mol_of_atoms": 0.3, "density_g_per_cm3": 6.89, "volume_Å3_per_atom": 13.73, "magnetic_order": "antiferromagnetic", "kind_of_order_is_decided_in_this_method": true, "net_moment_μB_per_formula_unit": 0.0, "dimensions_of_bonding": 3, "is_polar": false, "nearest_neighbours_Å": {"Nb–O": 1.98, "Pd–O": 2.11, "Ba–O": 2.9}, "neighbours": {"Ba": "12 O at 2.90 Å [BaO₁₂ cuboctahedron]", "Pd": "6 O at 2.11 Å [PdO₆ octahedron]", "Nb": "6 O at 1.98 Å [NbO₆ octahedron]", "O": "1 Nb at 1.98 Å, 1 Pd at 2.11 Å (Nb–O–Pd 180°) and 4 Ba at 2.90 Å"}, "shortest_distances_of_other_pairs_Å": {"Ba–Pd": 3.55, "Ba–Nb": 3.55}, "lowest_mixture_of_other_formulas": [{"formula": "Ba5Nb4O15", "space_group": "P-3m1", "share_of_atoms": 0.6, "formation_energy_eV_per_atom": -3.21, "structure_is_from": "the Materials Project"}, {"formula": "Ba4Pd3O9", "space_group": "P1", "share_of_atoms": 0.2, "formation_energy_eV_per_atom": -1.891, "structure_is_by_analogy": true}, {"formula": "BaPdO3", "space_group": "P6_3cm", "share_of_atoms": 0.125, "formation_energy_eV_per_atom": -1.664, "structure_is_by_analogy": true}, {"formula": "PdO", "space_group": "P4_2/mmc", "share_of_atoms": 0.075, "formation_energy_eV_per_atom": -0.586, "structure_is_from": "the Materials Project"}], "energy_above_that_mixture_meV_per_atom": 45}, "structure": {"cell": {"a": 8.189}, "sites": [["Ba", "8c", 0.25, 0.25, 0.25], ["Pd", "4a", 0, 0, 0], ["Nb", "4b", 0.5, 0.5, 0.5], ["O", "24e", 0.2576, 0, 0]], "relaxed_in": "r²SCAN", "before_relaxation": {"source": "a calculated one from the Alexandria database", "space_group": "Fm-3m", "cell": {"a": 8.298}, "sites": [["Ba", "8c", 0.25, 0.25, 0.25], ["Pd", "4a", 0, 0, 0], ["Nb", "4b", 0.5, 0.5, 0.5], ["O", "24e", 0.2571, 0, 0]]}}, "notes_on_the_results": {"notes": ["Through its 12 O, Ba shares faces with 6 Ba, 4 Pd and 4 Nb, and corners with 12 Ba. Through its 6 O, Pd shares faces with 8 Ba, and corners with 6 Nb. Through its 6 O, Nb shares faces with 8 Ba, and corners with 6 Pd.", "The Pd ions lie on a symmetry axis and, by a rough count from the net moment, may have their d level partly filled, and no run started from a Jahn–Teller distortion that alternates from ion to ion. So r²SCAN could have missed a gap that needs such a distortion, or an order of the orbitals or charges.", "Its electrons could fill whole bands, but these overlap the next by at least 1.43 eV."]}, "run_times": {"relaxation_and_ground_state": ["The learned potential PET-MAD, first guess at the structure, which DFT may not use (10 atoms): 17 s on 4 vCPUs (AMD EPYC).", "r²SCAN single point, 9 runs: from 5 s (10 atoms, 6×6×6 k-mesh, light settings) to 31 s (20 atoms, 108 k-points, spin-polarised, light settings) on 4 vCPUs (AMD EPYC), summing to 2.2 min.", "r²SCAN single point (20 atoms, 432 k-points, spin-polarised): 17 s on 16 vCPUs (AMD EPYC).", "r²SCAN relaxation (10 atoms, 7×7×7 k-mesh, spin-polarised, 5 steps): 9 s on 16 vCPUs (AMD EPYC).", "r²SCAN single point with band energies (20 atoms, 432 k-points, bands at 90 k-points, spin-polarised): 33 s on 16 vCPUs (AMD EPYC).", "Together these used 26 vCPU-minutes."]}}